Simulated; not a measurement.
{"formula": "SrCaSnCl6", "space_group": "P4_2nm", "property": "Mössbauer parameters", "of": {"nucleus": "119Sn"}, "method": {"name": "r²SCAN+rVV10", "program": "dft", "known_error": "In our tests its isomer shifts missed 27 measured ones by 0.12 mm/s on average, and its splittings were typically a quarter off, and too large for tin(II)."}, "notes": ["The parameters are for atoms at rest. Velocities are for the γ ray of 23.87 keV. The splitting has the sign of eQVzz, for the excited level's tabulated quadrupole moment Q of −132 mb (Stone, IAEA, INDC(NDS)-0833, 2021).", "The isomer shift is against CaSnO₃ or SnO₂, from the density at the nucleus by a straight line that is fitted to the measured shifts of 27 sites. How well it ranks similar crystals hasn't been tested.", "Spin–orbit coupling is left out, which can move the gradients at and beside Sn. In our tests it moved some heavy elements' by next to nothing, and Bi's in Bi₂Se₃ by over half.", "The remaining notes are on the crystal's structure and ground state.", "The gap of a halide in r²SCAN+rVV10 is typically 25 to 35% too narrow, by our tests.", "With spin–orbit coupling a gap in r²SCAN+rVV10 is usually too narrow, so it needn't be nearer the real one than the gap without."], "values": {"sites": {"Sn": {"isomer_shift_mm_per_s": 4.4, "quadrupole_splitting_mm_per_s": -0.17, "Vzz_1e21_V_per_m2": 1.96, "asymmetry": 0.63, "Vzz_axis": "at right angles to c"}}}, "structure": {"cell": {"a": 6.532, "c": 12.951}, "sites": [["Sr", "2a", 0, 0, 0], ["Ca", "2a", 0, 0, 0.3333], ["Sn", "2a", 0, 0, 0.6671], ["Cl", "4c", 0.1906, 0.1906, 0.4944], ["Cl", "4c", 0.1948, 0.1948, 0.1742], ["Cl", "4c", 0.2036, 0.2036, 0.8314]], "relaxed_in": "r²SCAN+rVV10", "starting_structure": "a calculated one from the Alexandria database"}, "ground_state": {"method": "r²SCAN+rVV10", "program": "dft", "energy_above_hull_meV_per_atom": 64, "magnetic_order": "none"}, "notes_on_the_results": {"notes": ["By Löwdin's projections, Sn's valence shell holds 1.95 s and 1.25 p electrons, of which the p orbital along the axis of Vzz holds 0.40 electrons, and the two across it 0.43 each on average. These counts move charge from anions to cations, so they compare only between sites with like neighbours, and to about 0.03 electron. In our tests an imbalance of under 0.2 electron followed the gradient poorly. In a few test crystals an s electron was worth about +3.6 mm/s of shift, and a p electron −0.4."]}, "run_times": {"this_property": ["r²SCAN+rVV10 single point with electric field gradients (18 atoms, 64 k-points): 40 s on 4 vCPUs (Intel Xeon).", "r²SCAN+rVV10 single point (18 atoms, 64 k-points): 60 s on 4 vCPUs (Intel Xeon).", "Together these used 6.7 vCPU-minutes."]}}